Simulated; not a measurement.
{"formula": "CrVMoO6", "space_group": "P4_2nm", "property": "magnetic ordering temperature, exchange couplings and magnons", "method": {"name": "r²SCAN+U (U = 1 eV on Cr, 1 eV on V and 2.7 eV on Mo) fit to collinear orders' energies, with a classical Monte Carlo", "program": "The DFT code and UppASD 6.0.2", "known_error": "On oxides and fluorides with a U it was mostly too low, and came within a quarter of the measured ordering temperature for 7 of 9 in our first test but only 1 of 11 in a second, where it gave 0.1 to 2 times the measured one, and it was far too high for a ferromagnetic iodide."}, "notes": ["The couplings are from the energies of collinear orders, with the relaxed crystal held. 21 runs were made, in cells of up to 36 atoms. The k-meshes have 75 to 100 points.", "The Curie–Weiss temperature is much rougher than an ordering temperature, and can have the wrong sign where couplings compete.", "A coupling's neighbours are the number of such pairs that an atom of its first site has, on average.", "With a U the couplings and magnons may still be too strong. Classical spins order too low, which can hide that in the temperature.", "The remaining notes are on the crystal's structure and ground state.", "The gap in r²SCAN+U may be too narrow, but a U on Mo or W can also open a gap in a crystal that is really a metal.", "r²SCAN+U can choose the wrong magnetic order, or give one to a crystal that really has none."], "caution": "The crystal's structure or ground state is in some doubt; see the notes after the results.", "values": {"curie_temperature_K": 213, "mean_field_temperature_K": 277, "curie_weiss_temperature_K": 204, "model_keeps_the_order": true, "magnon_bandwidth_meV": 166, "spin_wave_stiffness_meV_Å2": 176, "exchange_stiffness_pJ_per_m": 3.8, "mean_spins_with_what_they_induce_μB": {"Cr": 3.0, "V": 1.0, "Mo": 1.0}, "chief_couplings": [{"pair": "V–Mo", "distance_Å": 3.0, "neighbours": 1, "J_meV": 7.6}, {"pair": "V–Mo", "distance_Å": 3.55, "neighbours": 2, "J_meV": 4.9}, {"pair": "V–Mo", "distance_Å": 3.55, "neighbours": 2, "J_meV": 1.9}, {"pair": "Cr–Mo", "distance_Å": 3.06, "neighbours": 1, "J_meV": 3.6}, {"pair": "Cr–Mo", "distance_Å": 3.53, "neighbours": 2, "J_meV": 12.5}, {"pair": "Cr–Mo", "distance_Å": 3.53, "neighbours": 2, "J_meV": 5.5}, {"pair": "Cr–Mo", "distance_Å": 5.45, "neighbours": 4, "J_meV": 0.42}, {"pair": "Cr–V", "distance_Å": 3.06, "neighbours": 1, "J_meV": 7.3}, {"pair": "Cr–V", "distance_Å": 3.53, "neighbours": 2, "J_meV": 9.3}, {"pair": "Cr–V", "distance_Å": 3.53, "neighbours": 2, "J_meV": 5.9}, {"pair": "Cr–V", "distance_Å": 5.45, "neighbours": 4, "J_meV": 0.6}, {"pair": "Cr–Cr", "distance_Å": 4.51, "neighbours": 4, "J_meV": 1.1}, {"pair": "Cr–Cr", "distance_Å": 5.57, "neighbours": 4, "J_meV": 0.25}]}, "structure": {"cell": {"a": 4.512, "c": 9.121}, "sites": [["Cr", "2a", 0, 0, 0], ["V", "2a", 0, 0, 0.3356], ["Mo", "2a", 0, 0, 0.665], ["O", "4c", 0.1946, 0.1946, 0.498], ["O", "4c", 0.1992, 0.1992, 0.1681], ["O", "4c", 0.2032, 0.2032, 0.8344]], "relaxed_in": "r²SCAN+U (U = 1 eV on Cr, 1 eV on V and 2.7 eV on Mo)", "starting_structure": "a calculated one from the Alexandria database"}, "ground_state": {"method": "r²SCAN+U", "program": "dft", "energy_above_hull_meV_per_atom": 0, "magnetic_order": "ferromagnetic"}, "notes_on_the_results": {"notes": ["They are fitted to E = −Σ J e·e over pairs of unit vectors, so a positive J favours parallel spins. There are 16 couplings, out to 5.6 Å, which take in those of longer bonds. Of the couplings, 3 are too small to tell from none, and taken as none. The fit has no separate term for 5 bonds within that reach, the shortest at 5.57 Å, so their couplings are either missing or taken in by others. The fit misses the energies by 0.15 meV per spin, where those energies span 54 meV per spin.", "All of one atom's couplings add up to: Cr +87.0, V +61.4, Mo +62.4 meV.", "In the model this order is stable against every small turn, so no spiral, canting or other order lies lower.", "The magnons are from linear spin-wave theory without anisotropy. Their stiffness is the geometric mean of three principal values that run from 150 to 190 meV Å².", "With the same couplings, quantum spins that all had one S would have mean-field and Curie–Weiss temperatures (S + 1)/S times as large as these classical ones. But the model's moments differ in size, and if the real spins do too, no such factor holds.", "The remaining notes are on the crystal's structure and ground state.", "The gap depends on the magnetic order: on the k-points of the final runs in r²SCAN+U, an order with opposed spins at +17.4 meV per Cr or V or Mo atom has a gap about 0.3 eV wider than the given order's."]}, "run_times": {"this_property": ["r²SCAN+U single point, 8 runs (18 atoms, 100 k-points, spin-polarised): 29 to 54 s each on 4 vCPUs (AMD EPYC), summing to 5.7 min.", "r²SCAN+U single point, 13 runs (36 atoms, 75 k-points, spin-polarised): 17 to 32 s each on 16 vCPUs (AMD EPYC), summing to 4.8 min.", "UppASD, classical Heisenberg Monte Carlo temperature scan with the model's ground state and spin waves (6 spins and 54 couplings per cell, supercells of some thousands of spins): 21 s on 16 vCPUs (AMD EPYC).", "Together these used 1.7 vCPU-hours."]}}